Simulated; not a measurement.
{"formula": "SrPbMn2Cl8", "space_group": "I-4m2", "property": "refractive index and optical absorption", "method": {"name": "r²SCAN+U+rVV10 by independent particles, moved to HSE06's gap, without excitons, local fields, phonons or spin–orbit coupling", "program": "dft", "known_error": "We have no test on magnets, and in our tests on 54 other crystals with direct gaps over 1.2 eV, it missed the refractive index measured below the gap by 3% on average."}, "notes": ["In a magnet one shift for all transitions is crude, and those within an ion's own shell, which colour many such crystals, are missing. If p, d or f levels of Pb form a band edge, spin–orbit coupling mixes them, which can shrink the spread between polarisations.", "Spin–orbit coupling, which is left out, narrows the band gap by an estimated 0.86 eV, and may move the onsets by as much.", "The onsets share the error of HSE06's gap. In our tests on 44 magnetic insulators of 3d metals, HSE06 missed the measured gap, mostly an edge of absorption, by 0.7 eV on average, and was usually too wide.", "Coordinates of k are in the reciprocal axes of the conventional cell.", "The remaining notes are on the crystal's structure and ground state.", "In our tests on five chlorides and bromides, the gap in r²SCAN with a U was up to 1.5 eV too narrow.", "With spin–orbit coupling a gap in r²SCAN+U+rVV10 is usually too narrow, so it needn't be nearer the real one than the gap without.", "r²SCAN+U+rVV10 can choose the wrong magnetic order, or give one to a crystal that really has none."], "values": {"refractive_index_at_long_wavelengths": 1.78, "electronic_permittivity": 3.16, "refractive_index_at_589_nm": 1.82, "refractive_index_at_589_nm_by_polarisation": {"across c": 1.81, "along c": 1.84}, "birefringence_at_long_wavelengths": 0.03, "birefringence_at_589_nm": 0.031, "abbe_number": 28, "onset_of_direct_absorption_at_1_per_μm_eV": 4.78, "onset_above_band_gap_eV": 0.04, "onset_of_direct_absorption_at_10_per_μm_eV": 5.07, "direct_absorption_at_589_nm_per_μm": 0, "efficiency_of_an_ideal_solar_cell_0.5_μm_thick_by_direct_absorption_percent": 0.0}, "structure": {"cell": {"a": 9.207, "c": 8.392}, "sites": [["Sr", "2a", 0, 0, 0], ["Pb", "2c", 0, 0.5, 0.25], ["Mn", "2b", 0, 0, 0.5], ["Mn", "2d", 0, 0.5, 0.75], ["Cl", "8i", 0.1873, 0, 0.691], ["Cl", "8i", 0.3122, 0, 0.0597]], "relaxed_in": "r²SCAN+U+rVV10 (U = 1.7 eV on Mn)", "starting_structure": "a calculated one from the Alexandria database"}, "ground_state": {"method": "r²SCAN+U+rVV10", "program": "dft", "energy_above_hull_meV_per_atom": 85, "magnetic_order": "ferrimagnetic"}, "notes_on_the_results": {"notes": ["Every transition is moved up by 0.64 eV, which makes the least direct gap 4.75 eV, as in HSE06. That is also its band gap, to within 0.02 eV.", "The transition across r²SCAN+U+rVV10's least direct gap, at the zone-boundary point k = (0.5, 0.5, 0), is allowed: its Kane energy 2|p|²/m is 2.06 eV, as a mean over polarisations (3.1 across c and 0.00 along c).", "Some polarisation reaches 1 per μm at 4.77 eV, and at 5.10 eV all of them do, a spread of 0.33 eV. By axis, it is first reached at 4.77 eV across c and 5.10 eV along c.", "Up to 12 eV, the mean ε₂, smoothed by 0.1 eV, has peaks of 4.1 at 6.9 eV and 3.2 at 9.2 eV.", "The remaining notes are on the crystal's structure and ground state.", "Its opposed Mn moments are equal, as in an antiferromagnet, and it counts as ferrimagnetic only because no symmetry relates their sites."]}, "run_times": {"this_property": ["HSE06 single point with band energies (12 atoms, 3×3×3 k-mesh, bands at 6 k-points, spin-polarised): 24 s on 16 vCPUs (AMD EPYC).", "r²SCAN+U+rVV10 single point with independent-particle optics (12 atoms, 128 k-points, 32-point k-mesh for the optics, 133 bands, k·p interpolation between the k-points, spin-polarised): 23 s on 16 vCPUs (AMD EPYC).", "r²SCAN+U+rVV10 single point with independent-particle optics (12 atoms, 128 k-points, 1 k-point for the optics, 46 empty bands, spin-polarised): 51 s on 16 vCPUs (Intel Xeon).", "Together these used 26 vCPU-minutes."]}}